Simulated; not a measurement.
{"material": "amorphous SiO₂/largely crystalline HfO₂ with an oxide layer of 50% La and 50% Na, at 10.9×10¹⁴ cations/cm²", "family": "thinner and thicker dipole layers between amorphous silica and largely crystalline hafnia", "design": {"dopant": "Na", "codopant": "La", "share": 50, "cations": 12}, "added_cations_1e14_per_cm2": {"La": 5.44, "Na": 5.44}, "method": "Learned potentials made this structure. NEP89 quenched the two films, and PET-MAD relaxed them, and then, with every mass set to 25 u, melted the middle of the stack at 5000 K, held it at 3200 K for 4.5 ps, cooled it to 1400 K in 9 ps and then to 100 K, and relaxed it. r²SCAN at 500 eV (PAW, Γ point, dipole correction) then relaxed it for up to 12 steps, towards 0.12 eV/Å. Atoms tagged 0 stayed where the potentials put them, and those tagged 2 moved as one body. The undoped stacks' and crystalline oxides' values were calculated beforehand in the DFT code, with the same PAW files. A threshold shift is the vacuum step of a blank, which is the same stack with a layer of HfO₂, less this stack's. The blank's layer has as many cations as this one. What HSE06 adds to the blank is taken from a blank with eight. No cell was tested for whether bonds still join the silica to the hafnia.", "check_against_measurements": "At this dose the method failed its check. With La, Al and Y, mean shifts from the blank were 0.37 V off, where predicting no shift gives 0.29, though the three came out in the measured order. From the stack with no layer, which wasn't the check's zero, they were 0.20 V off. The measured values were interpolated or scaled from other doses, and the other elements and quantities are unchecked at this one. Measured with La alone, in other stacks: −55 mV for each 10¹⁴/cm² (Suarez-Segovia et al., IEEE Electron Device Letters), and −0.35 V from a cap of unknown dose (Sato et al., VLSI Symposium 2008). No measured shift was compared for Na.", "limits": "There is no silicon channel, gate metal or fixed charge, and the layer was put at the interface by hand. The potentials have no explicit long-range electrostatics. PET-MAD's energies favour large dipoles more than r²SCAN's do, so it probably exaggerates differences between layers. The slab's free faces can set its gap. The melt's height is fixed by an assumed volume for each oxide, which the added thickness mostly repeats.", "note": "This is one small glass. Its step scatters from glass to glass by 0.6 to 1.2 V, depending on the layer, so only the mean of many is a prediction. A state's shares are as the DFT code divides it among the atoms, and another division would give other shares.", "zero_of_the_shifts": "The blank only adds HfO₂ to HfO₂, which should shift nothing, yet its vacuum step lies 0.41 ± 0.05 V from that of the stack with no layer, for an unknown cause. So the zero of these shifts is unsure by about that much, and those from the blank were mostly more negative than the measured ones.", "threshold_shift_of_all_cells_V": {"mean": -1.613, "standard_error": 0.081, "cells": 126, "mean_from_the_stack_with_no_layer": -1.198}, "r2SCAN": {"vacuum_step_hafnia_less_silica_eV": -0.19, "slab_gap_eV": 3.789, "highest_filled_state_shares": {"O": 0.95, "Si": 0.0, "Hf": 0.05, "La": 0.0, "Na": 0.0}, "lowest_empty_state_shares": {"O": 0.47, "Si": 0.09, "Hf": 0.01, "La": 0.4, "Na": 0.03}, "threshold_shift_V": -1.802, "largest_force_left_eV_per_angstrom": 0.083, "dopants": {"La": {"effective_coordination_number": 4.47, "oxygen_bond_angstrom": 2.375, "share_of_its_oxygens_on_Si": 0.59, "share_of_its_oxygens_on_Hf": 0.45}, "Na": {"effective_coordination_number": 4.44, "oxygen_bond_angstrom": 2.34, "share_of_its_oxygens_on_Si": 0.38, "share_of_its_oxygens_on_Hf": 0.73}}, "Si_O_Si_bridges": 39, "oxygens_on_one_Si": 18, "O_O_bonds": 0}, "structure_from_the_learned_potentials": {"cell_angstrom": [10.5, 10.5, 31.0], "elements": "O O Si O Si Si Si O O O O Si O O O O O O O Si O Si O Si O Si Si O O Si O Si O O O O O Si O O Si O Si Si O O Si O O O O Si Si O O O Si O Si O O O O O O O O Si O Si Si O Hf O O Hf O Hf O O Hf O Hf O O O O O Hf Hf O O Hf O O O O Hf O O Hf O O O O O O O Hf Hf O O O O Hf O Hf O Hf Hf O O Hf Hf Hf O O Hf O O Hf O Hf O O O O Hf O Hf O O O O La Na La Na O O La O Na Na O La O O O O Na Na O O O O La La", "tags": "011100011011011010010101011011011011110001000101111110110001100010011101221111111222212112211211212112111122122121222221122211212222211122112121111111111111111111111111", "positions_angstrom": [[1.367, 3.552, 9.478], [2.039, 5.09, 11.418], [6.818, 4.968, 10.032], [5.414, 2.381, 12.928], [2.68, 0.043, 7.683], [1.785, 3.06, 7.982], [7.221, 2.867, 6.367], [0.354, 8.02, 12.36], [6.401, 9.072, 11.781], [1.906, 1.447, 7.915], [7.254, 0.993, 11.576], [4.682, 7.967, 14.552], [5.672, 4.278, 9.07], [3.625, 10.318, 16.72], [4.213, 5.088, 13.191], [3.459, 10.0, 9.029], [2.876, 1.506, 13.264], [0.466, 3.497, 7.057], [2.461, 7.602, 9.009], [1.426, 4.365, 16.641], [6.526, 1.433, 5.966], [0.356, 9.621, 17.88], [8.234, 2.994, 7.719], [7.516, 10.011, 11.008], [9.153, 5.465, 6.989], [5.582, 5.723, 12.681], [6.938, 1.69, 13.025], [6.089, 9.77, 7.2], [8.975, 9.492, 11.495], [4.825, 9.415, 12.061], [8.081, 5.749, 9.307], [0.124, 9.292, 11.382], [0.961, 2.73, 11.998], [5.876, 3.805, 6.58], [1.045, 8.67, 16.782], [10.337, 3.901, 16.56], [5.928, 5.91, 11.092], [1.952, 3.574, 10.978], [10.291, 7.312, 8.302], [7.688, 7.738, 7.777], [4.943, 3.433, 7.89], [0.512, 1.183, 14.28], [8.811, 6.591, 8.11], [9.366, 3.856, 6.837], [3.839, 0.305, 6.535], [3.86, 8.412, 11.198], [5.399, 0.698, 6.932], [3.425, 2.803, 11.066], [9.446, 5.226, 12.835], [6.916, 5.028, 13.337], [3.21, 7.408, 14.837], [8.798, 4.573, 16.454], [8.197, 4.264, 12.576], [5.242, 8.067, 8.99], [7.634, 3.991, 11.052], [2.424, 3.081, 16.944], [3.756, 8.474, 9.561], [8.5, 3.417, 5.447], [6.584, 8.789, 8.367], [4.506, 0.399, 11.533], [1.067, 0.589, 17.89], [1.533, 9.385, 7.386], [3.312, 3.668, 7.68], [7.314, 9.8, 9.416], [7.001, 0.716, 14.294], [0.505, 9.265, 9.779], [5.182, 1.82, 8.122], [1.236, 1.395, 12.879], [8.17, 2.756, 13.218], [4.068, 1.814, 12.168], [1.046, 8.33, 8.565], [0.953, 0.083, 11.951], [8.368, 9.616, 24.018], [4.87, 0.552, 25.546], [8.806, 6.025, 15.748], [6.611, 3.067, 17.689], [1.186, 9.398, 21.868], [3.108, 1.385, 17.942], [8.192, 4.706, 17.978], [8.768, 9.128, 14.938], [1.215, 5.314, 19.898], [10.116, 5.484, 23.737], [1.364, 4.365, 24.022], [3.118, 0.228, 23.734], [3.117, 5.476, 23.728], [10.16, 3.953, 19.878], [10.118, 0.234, 23.726], [6.687, 6.29, 19.8], [10.197, 7.842, 21.254], [6.618, 6.952, 25.119], [1.366, 0.55, 25.547], [8.753, 6.479, 21.706], [5.115, 0.021, 20.257], [1.364, 2.992, 25.497], [5.015, 1.552, 18.559], [5.424, 8.169, 15.976], [4.863, 2.994, 25.5], [8.405, 5.291, 20.171], [3.116, 2.95, 23.54], [6.55, 3.684, 19.694], [6.401, 2.762, 21.481], [8.365, 5.804, 25.553], [7.028, 1.022, 20.697], [1.292, 4.143, 21.815], [9.924, 6.513, 19.484], [1.429, 1.601, 21.915], [10.117, 8.207, 23.54], [6.617, 8.205, 23.536], [4.963, 5.264, 19.538], [10.118, 6.954, 25.125], [4.867, 5.803, 25.542], [8.661, 9.183, 20.971], [10.118, 2.958, 23.539], [8.327, 3.707, 21.75], [3.118, 6.949, 25.115], [3.117, 8.202, 23.532], [10.119, 1.7, 25.12], [6.619, 0.233, 23.729], [6.618, 1.698, 25.124], [3.042, 2.972, 21.394], [9.933, 1.128, 20.212], [8.369, 0.551, 25.546], [1.367, 9.616, 24.018], [3.118, 1.699, 25.125], [10.263, 2.722, 21.496], [4.9, 4.224, 21.775], [8.367, 8.246, 25.492], [1.397, 0.213, 20.399], [4.867, 8.244, 25.49], [8.369, 2.992, 25.494], [4.867, 4.361, 24.022], [6.618, 5.48, 23.73], [8.368, 4.368, 24.024], [6.438, 9.61, 18.902], [3.226, 10.112, 19.478], [5.21, 4.756, 17.565], [1.37, 8.244, 25.491], [4.869, 9.615, 24.018], [4.625, 1.678, 21.386], [8.247, 10.436, 19.497], [1.37, 5.803, 25.548], [4.98, 9.4, 21.806], [6.612, 2.954, 23.543], [1.42, 6.769, 21.115], [1.646, 6.15, 13.222], [10.134, 2.376, 18.296], [9.074, 0.769, 15.45], [2.178, 9.986, 14.934], [2.318, 2.03, 19.689], [0.548, 9.038, 19.397], [3.211, 7.995, 17.48], [1.957, 4.848, 15.194], [6.84, 6.835, 17.496], [3.234, 7.971, 21.362], [5.352, 2.294, 16.186], [5.928, 0.014, 16.598], [4.483, 9.356, 13.655], [7.789, 1.426, 17.823], [7.807, 3.41, 15.935], [5.702, 7.154, 13.533], [6.773, 7.829, 21.41], [10.117, 7.009, 17.32], [1.543, 5.54, 17.772], [3.102, 4.461, 19.928], [9.254, 9.798, 17.699], [4.055, 6.993, 19.245], [4.286, 3.997, 15.337], [8.487, 7.417, 13.736]]}, "structure_after_r2SCAN": {"cell_angstrom": [10.5, 10.5, 31.0], "elements": "O O Si O Si Si Si O O O O Si O O O O O O O Si O Si O Si O Si Si O O Si O Si O O O O O Si O O Si O Si Si O O Si O O O O Si Si O O O Si O Si O O O O O O O O Si O Si Si O Hf O O Hf O Hf O O Hf O Hf O O O O O Hf Hf O O Hf O O O O Hf O O Hf O O O O O O O Hf Hf O O O O Hf O Hf O Hf Hf O O Hf Hf Hf O O Hf O O Hf O Hf O O O O Hf O Hf O O O O La Na La Na O O La O Na Na O La O O O O Na Na O O O O La La", "tags": "011100011011011010010101011011011011110001000101111110110001100010011101221111111222212112211211212112111122122121222221122211212222211122112121111111111111111111111111", "positions_angstrom": [[1.367, 3.552, 9.478], [2.224, 5.222, 11.204], [6.815, 4.972, 10.01], [5.488, 2.5, 12.7], [2.68, 0.043, 7.683], [1.785, 3.06, 7.982], [7.221, 2.867, 6.367], [0.458, 8.216, 12.373], [6.455, 9.123, 11.801], [1.906, 1.447, 7.915], [7.328, 1.07, 11.458], [4.557, 7.918, 14.431], [5.672, 4.278, 9.07], [3.382, 10.302, 16.359], [4.258, 5.008, 13.07], [3.459, 10.0, 9.029], [2.951, 1.591, 13.152], [0.466, 3.497, 7.057], [2.461, 7.602, 9.009], [1.079, 4.311, 16.352], [6.526, 1.433, 5.966], [0.113, 9.563, 17.519], [8.234, 2.994, 7.719], [7.548, 10.056, 10.991], [9.153, 5.465, 6.989], [5.596, 5.715, 12.605], [6.97, 1.798, 12.882], [6.089, 9.77, 7.2], [9.007, 9.539, 11.452], [4.863, 9.451, 12.04], [8.081, 5.749, 9.307], [0.158, 9.438, 11.368], [1.09, 2.959, 12.032], [5.876, 3.805, 6.58], [0.816, 8.601, 16.438], [9.99, 3.833, 16.24], [5.936, 5.942, 11.018], [2.069, 3.68, 10.914], [10.291, 7.312, 8.302], [7.688, 7.738, 7.777], [4.943, 3.433, 7.89], [0.552, 1.289, 14.195], [8.811, 6.591, 8.11], [9.366, 3.856, 6.837], [3.839, 0.305, 6.535], [3.892, 8.446, 11.186], [5.399, 0.698, 6.932], [3.481, 2.818, 10.911], [9.507, 5.302, 12.648], [6.996, 5.12, 13.207], [3.077, 7.347, 14.594], [8.486, 4.626, 16.2], [8.253, 4.323, 12.474], [5.242, 8.067, 8.99], [7.646, 3.978, 10.983], [2.075, 3.04, 16.667], [3.756, 8.474, 9.561], [8.5, 3.417, 5.447], [6.584, 8.789, 8.367], [4.571, 0.424, 11.469], [0.789, 0.55, 17.475], [1.533, 9.385, 7.386], [3.312, 3.668, 7.68], [7.314, 9.8, 9.416], [6.944, 0.815, 14.139], [0.505, 9.265, 9.779], [5.182, 1.82, 8.122], [1.303, 1.549, 12.824], [8.248, 2.815, 13.126], [4.132, 1.87, 12.044], [1.046, 8.33, 8.565], [0.946, 0.296, 11.818], [8.098, 9.571, 23.681], [4.6, 0.507, 25.209], [8.622, 6.086, 15.528], [6.333, 3.066, 17.408], [0.917, 9.348, 21.529], [2.856, 1.349, 17.572], [7.925, 4.736, 17.73], [8.772, 9.294, 14.622], [0.944, 5.258, 19.618], [9.845, 5.439, 23.4], [1.093, 4.32, 23.685], [2.848, 0.183, 23.397], [2.846, 5.43, 23.391], [9.893, 3.893, 19.565], [9.848, 0.188, 23.389], [6.4, 6.234, 19.576], [9.927, 7.769, 20.952], [6.347, 6.906, 24.782], [1.095, 0.505, 25.21], [8.472, 6.434, 21.43], [4.864, -0.025, 19.902], [1.093, 2.947, 25.16], [4.766, 1.502, 18.232], [5.23, 8.107, 15.882], [4.592, 2.949, 25.164], [8.124, 5.242, 19.9], [2.845, 2.905, 23.203], [6.294, 3.635, 19.404], [6.131, 2.693, 21.163], [8.094, 5.759, 25.216], [6.775, 0.972, 20.356], [1.016, 4.078, 21.486], [9.647, 6.469, 19.225], [1.16, 1.542, 21.575], [9.846, 8.162, 23.203], [6.346, 8.16, 23.199], [4.681, 5.211, 19.319], [9.847, 6.909, 24.788], [4.597, 5.757, 25.205], [8.422, 9.128, 20.582], [9.848, 2.912, 23.202], [8.061, 3.651, 21.438], [2.847, 6.904, 24.778], [2.847, 8.156, 23.194], [9.848, 1.655, 24.783], [6.348, 0.188, 23.392], [6.348, 1.653, 24.787], [2.766, 2.892, 21.06], [9.688, 1.06, 19.865], [8.098, 0.505, 25.209], [1.096, 9.57, 23.681], [2.847, 1.654, 24.788], [9.99, 2.658, 21.17], [4.63, 4.172, 21.434], [8.096, 8.201, 25.155], [1.134, 0.144, 20.064], [4.596, 8.198, 25.153], [8.099, 2.947, 25.157], [4.596, 4.316, 23.684], [6.348, 5.435, 23.393], [8.097, 4.322, 23.687], [6.192, 9.558, 18.538], [2.985, 10.03, 19.079], [4.934, 4.728, 17.338], [1.099, 8.199, 25.154], [4.598, 9.57, 23.681], [4.363, 1.624, 21.036], [7.993, 10.402, 19.148], [1.099, 5.758, 25.211], [4.72, 9.369, 21.454], [6.342, 2.908, 23.206], [1.155, 6.715, 20.835], [1.466, 6.149, 13.01], [9.921, 2.352, 18.018], [9.029, 0.921, 15.285], [1.839, 9.723, 14.641], [2.083, 1.92, 19.357], [0.371, 8.961, 19.016], [2.984, 8.086, 17.333], [1.636, 4.832, 14.932], [6.609, 7.07, 17.46], [2.969, 7.928, 21.048], [5.035, 2.302, 15.917], [5.688, 0.043, 16.226], [4.484, 9.376, 13.622], [7.581, 1.445, 17.469], [7.42, 3.548, 15.65], [5.625, 7.153, 13.431], [6.513, 7.825, 21.083], [9.935, 6.963, 17.107], [1.197, 5.462, 17.495], [2.81, 4.374, 19.608], [9.006, 9.73, 17.383], [3.76, 6.933, 19.042], [3.992, 4.081, 15.205], [8.397, 7.533, 13.595]]}, "run_times": ["melt and quench of 2 cells with the learned potential PET-MAD, 64 runs (168 atoms): 3,001 to 10,819 s each on 4 vCPUs (AMD EPYC, Intel Xeon).", "r²SCAN relaxation, 126 runs (168 atoms): 140 to 1,086 s each on 16 vCPUs (AMD EPYC, Intel Xeon).", "HSE06 single point, 4 runs (168 atoms): 629 to 934 s each on 16 vCPUs (AMD EPYC, Intel Xeon)."]}